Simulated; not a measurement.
{"series": "Knocking Cl, kicked with any ligands of its own, off bare TiN(100), along the normal, after a modification (1 in the cell, or 1.4 per nm²)", "what_changes": "the modifier, and with it the site", "about": "These values are gathered from the members' own records, and the series may have further members that aren't given here. A pair of members is compared in the methods that have both. The methods disagree on it if two put it in opposite orders, each by more than any stated margin, and it's otherwise too close to tell if one is within that margin. Signs are counted likewise. A percentage is null where the mean size is within the margin. Agreement between methods doesn't show that they're right.", "quantities": [{"quantity": "the least kick that takes it off, in eV", "methods_and_checks": ["Molecular dynamics in r²SCAN in VASP, on few k-points, with each threshold found to within 3%. Where surfaces are compared, each has one site, chosen for its few bonds to the host, and beside a foreign atom if any is. It needn't be the easiest site. A group's atoms all get the same velocity, and the threshold for a recoil of just one of them could be quite different. A sample was searched again in other functionals. Three thresholds in r²SCAN were checked against electron-beam damage. A threshold's largest part is the energy to free an atom, which was checked by 24 elements' cohesive energies, without zero-point or spin–orbit terms. In r²SCAN those are a mean of 0.36 eV (6%) off, and the differences between elements 0.51 eV (25%), of which 94% have the right sign. The three thresholds meet the marks that were set beforehand, and those differences miss theirs, of 20%. Neither check has a surface of this sort, so it's unchecked."], "members": [{"member": "N replaced by 3 Cl: Cl from atom 63, with 1 bond to Ti", "note": "Its own record lists doubts.", "r²SCAN": 4.17}, {"member": "added Cl: Cl from atom 64, with 1 bond to Ti", "note": "Its own record lists doubts.", "r²SCAN": 4.34}]}, {"quantity": "the frozen removal energy, in eV", "methods_and_checks": ["In VASP, on few k-points. The energy to take the kicked atoms far away with every atom frozen, theirs and the slab's, as single points on the r²SCAN structure. The slab and the free atoms are each neutral, and each the lowest that a few starting spins led to. The other methods start from r²SCAN's electronic states, and only rVV10 has long-range dispersion. Nothing relaxes, so it's more than a desorption energy. It can't be measured."], "members": [{"member": "N replaced by 3 Cl: Cl from atom 63, with 1 bond to Ti", "note": "Its own record lists doubts.", "r²SCAN": 4.28, "r²SCAN+rVV10": 4.42, "PBEsol": 4.29, "RPBE": 3.83}, {"member": "added Cl: Cl from atom 64, with 1 bond to Ti", "note": "Its own record lists doubts.", "r²SCAN": 4.53, "r²SCAN+rVV10": 4.63, "PBEsol": 4.52, "RPBE": 4.12}], "agreement": {"margin": 0.1, "all methods": {"on_each_member's_sign": {"agree": 2, "disagree": 0}, "on_each_pair's_order": {"agree": 1, "disagree": 0}}, "r²SCAN+rVV10 against r²SCAN": {"on_each_member's_sign": {"agree": 2, "disagree": 0}, "on_each_pair's_order": {"agree": 1, "disagree": 0}, "mean_difference": 0.12, "mean_absolute_difference_as_percent_of_the_mean_size": 2.7, "mean_absolute_difference_in_changes_between_members_as_percent_of_their_mean_size": 16.0}, "PBEsol against r²SCAN": {"on_each_member's_sign": {"agree": 2, "disagree": 0}, "on_each_pair's_order": {"agree": 1, "disagree": 0}, "mean_difference": 0.0, "mean_absolute_difference_as_percent_of_the_mean_size": 0.2, "mean_absolute_difference_in_changes_between_members_as_percent_of_their_mean_size": 8.0}, "RPBE against r²SCAN": {"on_each_member's_sign": {"agree": 2, "disagree": 0}, "on_each_pair's_order": {"agree": 1, "disagree": 0}, "mean_difference": -0.43, "mean_absolute_difference_as_percent_of_the_mean_size": 9.8, "mean_absolute_difference_in_changes_between_members_as_percent_of_their_mean_size": 16.0}}}]}